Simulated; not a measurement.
{"formula": "Sc2GaS4", "space_group": "Fd-3m", "property": "Bader charges", "method": {"name": "r²SCAN, with Bader's analysis of the density", "program": "our DFT code", "known_error": "In our tests on over 100 crystals, our DFT code's and VASP's mean charges of an element differed by 0.01 e in the median, and by about 0.3 e at most, in perchlorates, where our DFT code's match a calculation with all the electrons."}, "notes": ["A Bader charge is not an oxidation state: in a salt it's usually smaller, and in an alloy it also counts how the atoms share the space.", "Our own script averages the atoms' charges, and gives any maximum of the density on a bond between two like atoms of a non-metal or metalloid to those atoms.", "Electrons between the atoms, as in an electride, count as an atom's unless the density has a maximum there."], "structure": {"origin_choice": 2, "cell": {"a": 10.471}, "sites": [["Sc", "16c", 0, 0, 0], ["Ga", "8b", 0.375, 0.375, 0.375], ["S", "32e", 0.247, 0.247, 0.247]], "relaxed_in": "r²SCAN", "starting_structure": "a calculated one from the Alexandria database"}, "values": {"mean_charges_e": {"Sc": 1.8, "Ga": 1.26, "S": -1.22}, "mean_basin_volumes_Å3": {"Sc": 10.3, "Ga": 13.7, "S": 27.3}}, "ground_state": {"method": "r²SCAN", "program": "our DFT code", "energy_above_hull_meV_per_atom": 65, "magnetic_order": "none"}, "run_times": {"this_property": ["Our DFT code, r²SCAN single point with Bader charges (14 atoms, 7×7×7 k-mesh): 20 s on 4 vCPUs (AMD EPYC)."]}}